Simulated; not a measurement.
{"formula": "LaPdAs", "space_group": "P-6m2", "property": "Bader charges", "method": {"name": "r²SCAN, with Bader's analysis of the density", "program": "our DFT code", "known_error": "In our tests on over 100 crystals, our DFT code's and VASP's mean charges of an element differed by 0.01 e in the median, and by about 0.3 e at most, in perchlorates, where our DFT code's match a calculation with all the electrons."}, "notes": ["A Bader charge is not an oxidation state: in a salt it's usually smaller, and in an alloy it also counts how the atoms share the space.", "Our own script averages the atoms' charges, and gives any maximum of the density on a bond between two like atoms of a non-metal or metalloid to those atoms.", "Electrons between the atoms, as in an electride, count as an atom's unless the density has a maximum there."], "caution": "The crystal's structure or ground state is in some doubt; see the notes after the results.", "values": {"mean_charges_e": {"La": 1.65, "Pd": -0.69, "As": -0.96}, "mean_basin_volumes_Å3": {"La": 21.6, "Pd": 22.1, "As": 23.9}}, "structure": {"cell": {"a": 4.382, "c": 4.064}, "sites": [["La", "1a", 0, 0, 0], ["Pd", "1d", "1/3", "2/3", 0.5], ["As", "1f", "2/3", "1/3", 0.5]], "relaxed_in": "r²SCAN", "starting_structure": "a calculated one from the Alexandria database"}, "ground_state": {"method": "r²SCAN", "program": "our DFT code", "energy_above_hull_meV_per_atom": 18, "magnetic_order": "none"}, "notes_on_the_results": {"notes": ["The remaining notes are on the crystal's structure and ground state.", "The crystal lies 18 meV per atom above another structure of this formula, one from the Materials Project in space group P6_3/mmc."]}, "run_times": {"this_property": ["Our DFT code, r²SCAN single point with Bader charges (3 atoms, 3,600 k-points): 46 s on 4 vCPUs (Intel Xeon)."]}}